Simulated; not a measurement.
{"formula": "TlCrO3", "space_group": "Pnma", "property": "relaxed structure and formation energy", "method": {"name": "r²SCAN+U (U = 1 eV on Cr)", "program": "our DFT code", "known_error": "On oxides and halides with a U in our tests, it missed measured formation enthalpies by 0.03 eV per atom and volumes by 1% on average. Its competing phases and elements may have used any of our builds. Put on one zero, their energies agreed within 0.13 meV per atom in nine of ten, but about one magnetic run in fifty ended in another state."}, "notes": ["A learned potential took the relaxation's first steps, and DFT finished it. No distortion of lower symmetry was looked for, except any that an order of spins or orbitals brings, so the crystal may be unstable against one.", "The values with spin–orbit coupling rest on a further run, with no atom moved and the spins started along c. All the others leave it out. In our tests on six compounds, our DFT code and VASP differed by 0.01 eV per atom on average in the coupling's effect on the formation energy.", "The hull is built from a list of measured and predicted phases of these elements, in the same method. Most of those were relaxed by a learned potential and then loosely by DFT, which in a few left the potential's cell as it was.", "The energies of the metals with a U, and of O₂, F₂ and Cl₂, each have a shift that is fitted to measured formation enthalpies.", "A label such as O1 counts that element's sites, in the structure's order.", "The formation energy is relative to hcp Tl, Cr's fitted energy and O₂'s fitted energy.", "In our tests on oxides, the gap in r²SCAN with a U missed measured ones by 0.5 eV on average, and was about as often too wide as too narrow.", "r²SCAN+U can choose the wrong magnetic order, or give one to a crystal that really has none."], "values": {"formation_energy_eV_per_atom": -1.609, "energy_above_hull_meV_per_atom": 50, "band_gap_eV": 0.49, "gap_is_direct": false, "least_direct_gap_eV": 0.73, "density_g_per_cm3": 9.11, "volume_Å3_per_atom": 11.09, "magnetic_order": "antiferromagnetic", "kind_of_order_is_decided_in_this_method": true, "net_moment_μB_per_formula_unit": 0.0, "formation_energy_with_spin_orbit_eV_per_atom": -1.589, "band_gap_with_spin_orbit_eV": 0.5, "dimensions_of_bonding": 3, "is_polar": false, "nearest_neighbours_Å": {"Cr–O": 1.99, "Tl–O": 2.23}, "neighbours": {"Tl": "8 O at 2.23 to 2.75 Å [1 more O at 3.19 Å]", "Cr": "6 O (4 at 1.99 and 2 at 2.02 Å) [CrO₆ octahedron, angles 87 to 93°]", "O1": "2 Cr at 2.02 Å (144° apart) and 2 Tl at 2.23 and 2.29 Å", "O2": "2 Cr at 1.99 Å (146° apart) and 3 Tl (1 at 2.23, 1 at 2.52 and 1 at 2.75 Å)"}, "shortest_distances_of_other_pairs_Å": {"Tl–Cr": 3.12, "Tl–Tl": 3.69, "Cr–Cr": 3.8}, "lowest_mixture_of_other_formulas": [{"formula": "Tl2CrO4", "space_group": "C2/m", "share_of_atoms": 0.7, "formation_energy_eV_per_atom": -1.48, "structure_is_from": "the Materials Project"}, {"formula": "CrO2", "space_group": "P4_2/mnm", "share_of_atoms": 0.3, "formation_energy_eV_per_atom": -2.077, "structure_is_from": "the Materials Project"}], "energy_above_that_mixture_meV_per_atom": 50}, "structure": {"cell": {"a": 5.43, "b": 7.675, "c": 5.323}, "sites": [["Tl", "4c", 0.0477, 0.25, 0.4853], ["Cr", "4a", 0, 0, 0], ["O", "4c", 0.4525, 0.25, 0.6068], ["O", "8d", 0.2014, 0.5571, 0.699]], "relaxed_in": "r²SCAN+U (U = 1 eV on Cr)", "before_relaxation": {"source": "a calculated one from the Materials Project", "space_group": "Pnma", "cell": {"a": 5.522, "b": 7.819, "c": 5.417}, "sites": [["Tl", "4c", 0.046, 0.25, 0.4856], ["Cr", "4a", 0, 0, 0], ["O", "4c", 0.4486, 0.25, 0.606], ["O", "8d", 0.1991, 0.5579, 0.6965]]}}, "measured": ["The measured magnetic order is antiferromagnetic, in a C-type pattern, at 1.5 K, by neutron diffraction, on a polycrystal (Ding et al., arXiv:1702.04523, 2017).", "The measured ordered moment of its Cr atoms is 2.46 μB, at 1.5 K, by neutron diffraction, on a polycrystal (Ding et al., arXiv:1702.04523, 2017).", "The measured Néel temperature is 89 K, by magnetic susceptibility and heat capacity (quoted by Ding et al., arXiv:1702.04523, 2017).", "A real order can be non-collinear, or repeat over a longer distance than any of the few arrangements that are calculated.", "An ordered moment that is measured by neutrons includes the orbital part, and in an antiferromagnet is lowered by zero-point fluctuations of the spins, while a calculated one is the spin within a sphere."], "notes_on_the_results": {"notes": ["Through its 8 O, Tl shares faces with 2 Cr, edges with 4 Tl and 4 Cr, and corners with 6 Tl and 2 Cr. Through its 6 O, Cr shares faces with 2 Tl, edges with 4 Tl, and corners with 2 Tl and 6 Cr (Cr–O–Cr 144 to 146°).", "Another structure of this formula, one built by analogy with a form of TlVO₃, in space group Pbcm, lies 80 meV per atom above the crystal.", "The relaxed crystal is itself among the listed phases, one from the Materials Project, and the Materials Project or the COD lists a sample in its space group.", "Occupations of the d shells' natural orbitals, out of 1 for each spin, with U = 1 eV on Cr: Cr, majority 0.98 × 2, 0.97, 0.30 × 2 and minority 0.24, 0.23, 0.10, 0.09, 0.08.", "The band gap is indirect, from the zone-boundary point k = (0.5, 0, 0.5) to Γ. The least direct gap lies at Γ. Here k is in the reciprocal axes of the conventional cell."]}, "run_times": {"relaxation_and_ground_state": ["Our DFT code, r²SCAN+U single point, 9 runs (20 atoms): from 15 s (36 k-points, spin-polarised) to 31 s (96 k-points, spin-polarised, light settings) on 4 vCPUs (AMD EPYC), summing to 3.4 min.", "Our DFT code, r²SCAN+U single point, 19 runs (spin-polarised): from 8 s (20 atoms, 90 k-points, light settings) to 40 s (20 atoms, 200 k-points) on 16 vCPUs (AMD EPYC), summing to 6.7 min.", "Our DFT code, r²SCAN+U search for the lowest filling of the orbitals (20 atoms, 18 k-points, spin-polarised, light settings): 33 s on 4 vCPUs (AMD EPYC).", "Our DFT code, r²SCAN+U relaxation, 2 runs (20 atoms, 90 k-points, spin-polarised): 15 s (6 steps) and 17 s (5 steps) on 16 vCPUs (AMD EPYC).", "Our DFT code, r²SCAN+U single point with band energies, 4 runs (20 atoms, spin-polarised): from 11 s (72 k-points, bands at 17 k-points) to 37 s (200 k-points, bands at 187 k-points) on 16 vCPUs (AMD EPYC), summing to 87 s.", "Our DFT code, r²SCAN+U+SOC single point with band energies (20 atoms, 72 k-points, bands at 17 k-points): 1.7 min on 16 vCPUs (AMD EPYC).", "Together these used 3.0 vCPU-hours."]}}